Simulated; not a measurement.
{"formula": "MnTi4S8", "space_group": "C2/m", "property": "magnetic moments under pressure", "method": {"name": "r²SCAN, from cells of slightly less and more volume with the shape and atoms relaxed, at 0 K", "program": "dft", "known_error": "In our tests of r²SCAN on three strongly magnetic metals, the net moment's fall with pressure was within 12% of the measured one in two of them, but three times too small in YFe₂, and in 29 crystals whose d ln m/d ln V was 1 or more, another meta-GGA found no magnetic order in half, and typically differed by a factor of two in the rest."}, "notes": ["The remaining notes are on the crystal's structure and ground state.", "Without a U, r²SCAN can turn an insulating sulfide or selenide with moments into a metal, as r²SCAN did GaV₄S₈ in our tests, though most such metals had no gap in HSE06 either.", "r²SCAN can give a metal moments that are too large, or that the real one lacks, and can choose the wrong order."], "caution": "The crystal's structure or ground state is in some doubt; see the notes after the results.", "structure": {"cell": {"a": 12.739, "b": 6.861, "c": 11.896, "beta": 108.04}, "sites": [["Mn", "2a", 0, 0, 0], ["Mn", "2d", 0, 0.5, 0.5], ["Ti", "4e", 0.25, 0.25, 0], ["Ti", "4f", 0.25, 0.25, 0.5], ["Ti", "4i", 0.2494, 0, 0.741], ["Ti", "4i", 0.2504, 0, 0.2495], ["S", "4i", 0.1326, 0, 0.8776], ["S", "4i", 0.1352, 0, 0.378], ["S", "4i", 0.3655, 0, 0.1214], ["S", "4i", 0.371, 0, 0.6234], ["S", "8j", 0.1299, 0.2497, 0.6271], ["S", "8j", 0.132, 0.2498, 0.128]], "relaxed_in": "r²SCAN", "starting_structure": "a calculated one from the Alexandria database"}, "values": {"log_moment_slope_with_log_volume": 0.9, "hydrostatic_bulk_modulus_GPa": 52.2}, "ground_state": {"method": "r²SCAN", "program": "dft", "energy_above_hull_meV_per_atom": 27, "magnetic_order": "ferrimagnetic", "kind_of_order_is_decided_in_this_method": false}, "notes_on_the_results": {"notes": ["With 2% less and more volume (steps of 0.02 in ln V), and the shape and atoms relaxed, in the same magnetic order, the pressure changes by +1.09 and −1.00 GPa, which is a bulk modulus of 52.2 GPa. Each 1% of volume changes a by 0.54%, b by 0.21% and c by 0.21%, and the angles too.", "The integral of the spin density's size, which is 0.47 μB per atom, changes by −2.14% when squeezed and by +1.46% when stretched, so d ln m/d ln V is 0.90. The net moment changes by −0.075 and +0.027 μB per formula unit.", "The remaining notes are on the crystal's structure and ground state.", "The crystal's relaxation began in space group R-3m with 13 atoms in the primitive cell, and didn't keep that symmetry.", "The crystal lies 27 meV per atom above another structure of this formula, one built by analogy with a form of FeTi₄S₈, in space group C2/m too but with its atoms arranged differently.", "The magnetic order is undecided, since the runs disagree on how the lowest states rank.", "Against the structure on which the magnetic orders were first compared, the lowest one's relaxation shifts atoms by up to 0.11 Å."]}, "run_times": {"this_property": ["r²SCAN relaxation in a fixed cell, 7 runs (26 atoms, 192 k-points, spin-polarised): from 2.4 min (3 steps) to 7.8 min (6 steps) on 16 vCPUs (Intel Xeon), summing to 33 min."]}}